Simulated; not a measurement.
{"formula": "La2SiO5", "space_group": "C2/c", "property": "point defect", "of": {"defect": "interstitial O"}, "method": {"name": "r²SCAN supercell at one k-point, searched from several starting structures in PBEsol, corrected for its size, and set against HSE06's band edges", "program": "VASP 6.6.1, with our DFT code for the band edges and the permittivity, and pydefect 0.10.1 for the correction"}, "notes": ["Charges from +2 to −2 were calculated, in a supercell of 96 atoms whose images lie 11.4 Å apart. There, at one mean-value k-point, away from Γ, VASP relaxed 16 defect structures with PBEsol, and then, with r²SCAN, the best at each charge that the defect held. A relaxation stops, often at its first step in the second functional, once it is predicted to gain under 4 meV more in the first or 8 meV in the second, and that gain is counted. One that runs out of steps may have up to 50 meV left. The size correction (after Kumagai and Oba) uses a static permittivity of 11.6 to 15.0 by axis.", "Each charge's spin was chosen at a k-point that splits degenerate levels, and in PBEsol unless another came close there, so a higher one may be the true one. Only its likeliest places were calculated, so a lower one may have been missed. Only the nearest neighbours are listed, so longer bonds may be left out.", "The remaining notes are on the crystal's structure and ground state.", "The gap in r²SCAN is typically 20 to 30% too narrow, by our tests."], "caution": "Some of these results are doubtful; see the notes after them.", "structure": {"cell": {"a": 11.433, "b": 11.853, "c": 11.655, "beta": 98.8}, "sites": [["La", "8f", 0.0253, 0.1383, 0.4294], ["La", "8f", 0.1411, 0.3571, 0.9302], ["La", "8f", 0.1915, 0.3327, 0.2575], ["Si", "4e", 0, 0.8725, 0.25], ["Si", "8f", 0.1683, 0.4023, 0.5595], ["O", "4e", 0, 0.248, 0.25], ["O", "8f", 0.0217, 0.0514, 0.637], ["O", "8f", 0.0595, 0.3123, 0.5389], ["O", "8f", 0.1155, 0.2077, 0.7898], ["O", "8f", 0.1293, 0.4818, 0.1197], ["O", "8f", 0.1659, 0.22, 0.0767], ["O", "8f", 0.2047, 0.4439, 0.4344], ["O", "8f", 0.2159, 0.1567, 0.3661]], "relaxed_in": "r²SCAN", "starting_structure": "a calculated one from the Materials Project"}, "values": {"stable_charges": null, "transition_levels": null, "formation_energy_with_fermi_level_at_valence_band_top_eV": null, "formation_energy_with_fermi_level_in_mid_gap_eV": null}, "ground_state": {"method": "r²SCAN", "program": "our DFT code", "energy_above_hull_meV_per_atom": 76, "magnetic_order": "none"}, "notes_on_the_results": {"notes": ["The band edges are HSE06's, by our DFT code, 5.6 eV apart. Aligned by the mean electrostatic potential, HSE06's valence-band top lies 0.71 eV below r²SCAN's, and its conduction-band bottom 0.34 eV above r²SCAN's, whose gap is 4.51 eV with the supercell's settings. Unless it is said below, a deep level stays put while those edges move, so its depth changes by that edge's shift.", "The defect's levels aren't settled, since at a charge of +2 and +1 a run didn't finish or didn't settle.", "The study goes on without counting those runs of the defect, so none of the numbers below is settled. As the Fermi level rises through the gap, the defect's charge goes from +2 to +1, then 0, then −1, then −2. (+2/+1) lies 0.68 eV above the valence-band top and 4.89 eV below the conduction-band bottom. (+1/0) lies 0.93 eV above the valence-band top and 4.64 eV below the conduction-band bottom. (0/−1) lies 1.76 eV above the valence-band top and 3.81 eV below the conduction-band bottom. (−1/−2) lies 2.34 eV above the valence-band top and 3.23 eV below the conduction-band bottom.", "At a charge of −2, it has 2 La at 2.27 to 2.33 Å. At a charge of −1, with one unpaired electron and 80% of the atoms' spin on one O, it has 2 O at 2.48 to 2.66 Å and 3 La at 2.62 to 2.81 Å. At a charge of 0, it has 1 O at 1.46 Å. At a charge of +1, with one unpaired electron and 85% of the atoms' spin on two O, it has 1 O at 1.34 Å. At a charge of +2, it has 2 O at 1.47 Å.", "Formation energy, not settled: 0.29 eV with the Fermi level in mid-gap (0.15 eV at the valence-band top and −5.28 eV at the conduction-band bottom), under the conditions of growth that favour the defect most, with a chemical potential, counted from the element at 0 K, of −1.10 eV for O, in equilibrium with O₂ gas at 1000 K and 1 bar. Under the conditions that favour it least, it costs 3.80 eV more. Where the energy is below zero, the defect would form until it had moved the Fermi level. These energies put the crystal 42 meV per atom above its competing phases of other formulas, so it is taken as level with them, which narrows the chemical potentials' range or fixes them.", "At a charge of −1 the defect can capture an electron from the conduction-band bottom, which frees 3.23 eV. Its luminescence isn't settled, since its levels aren't, so these numbers are only for information. The atoms then move, by 5.9 amu^½ Å in mass-weighted distance, and give 1.68 eV to phonons, so the emission peaks at 1.54 eV. Of that relaxation, 0.39 eV is the correction for the cell's size, mostly for the ions' polarisation beyond it. The motion and its forces are only those within the cell. By the forces that set off that motion, the phonons' mean energy is 42 meV, and so the Huang–Rhys factor is 40. That makes the band 0.62 eV wide at half its height in the cold, and 0.76 eV at 300 K. The two states' parabolas cross 0.35 eV up, which is the classical barrier to capture without light. Any error in HSE06's gap passes into these energies.", "At a charge of +2 and +1 at least one starting structure didn't settle, or rearranged the whole cell, and is left out. Much of the conduction-band bottom lies on La, whose 4f levels r²SCAN misplaces, so the defect's levels are less sure than usual.", "The remaining notes are on the crystal's structure and ground state.", "The crystal lies 76 meV per atom above another structure of this formula, one from the Materials Project in space group P2_1/c."], "on_the_method": {"known_error": "This sort of defect wasn't checked systematically, but donors' levels deeper than 0.1 eV were 0.4 eV from measured ones on average, and anion vacancies' 0.6 eV; formation energies were 0.5 eV off for Schottky and Frenkel pairs, nearly all in halides, and a like calculation of neutral oxygen vacancies was 0.8 eV off."}}, "run_times": {"this_property": ["Our DFT code, r²SCAN single point (48 atoms, 16 k-points): 11 s on 16 vCPUs (AMD EPYC).", "Our DFT code, HSE06 single point (48 atoms, 8 k-points): 3.7 min on 32 vCPUs (AMD EPYC).", "Our DFT code, r²SCAN single point with band energies (48 atoms, 30 k-points, bands at 4 k-points): 18 s on 16 vCPUs (AMD EPYC).", "Our DFT code, r²SCAN DFPT Γ-point phonons, permittivity and Born charges with their ground state (48 atoms, 16 k-points, further k-points of its own for the field's response): 2.8 min on 16 vCPUs (AMD EPYC).", "pydefect, finite-size charge corrections, 15 runs: 2 to 3 s each on 4 vCPUs (AMD EPYC), summing to 38 s.", "Its runs, timed or not, include those on the perfect crystal, and any on an element, but not those behind its hull of competing phases."]}}